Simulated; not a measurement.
{"formula": "RbY(SeO3)2", "space_group": "Pnma", "property": "large polarons", "method": {"name": "r²SCAN, by Fröhlich's model and Feynman's solution of it, from the band masses, the Born charges and the vibrations at Γ", "program": "dft", "known_error": "In our tests on six simple semiconductors and halides, the electrons' coupling lay within 20% of the value that follows from measurements in five (listed by Devreese, arXiv:cond-mat/0004497) and was half of it in CuCl (whose measured phonon we took from memory), and holes, edges of d or f bands and compounds of Pb, Bi or Po weren't tested."}, "notes": ["Spin–orbit coupling is left out. Where an edge is made of the levels of Se, other than s levels, it can change that carrier's mass severalfold, and the other values change with the mass.", "Masses are in electron masses, at the polar phonons' energy from each band edge, and α is the Fröhlich coupling. The model leaves out short-range forces, which can trap a carrier whatever its α.", "Here k is in the reciprocal vectors of the cell that is given.", "The remaining notes are on the crystal's structure and ground state.", "The gap in r²SCAN is typically 20 to 30% too narrow, by our tests."], "caution": "Some of these results are doubtful; see the notes after them.", "structure": {"cell": {"a": 13.838, "b": 5.78, "c": 8.812}, "sites": [["Rb", "4c", 0.1265, 0.25, 0.009], ["Y", "4c", 0.399, 0.25, 0.1904], ["Se", "4c", 0.2028, 0.25, 0.4824], ["Se", "4c", 0.4379, 0.25, 0.7856], ["O", "4c", 0.3191, 0.25, 0.4172], ["O", "4c", 0.4749, 0.25, 0.9677], ["O", "8d", -0.0001, 0.5216, 0.2122], ["O", "8d", 0.205, 0.0211, 0.6029]], "relaxed_in": "r²SCAN", "starting_structure": "a measured one from the Crystallography Open Database"}, "values": {"electron_frohlich_coupling": 10.4, "electron_polaron_binding_meV": null, "electron_polaron_mass_m_e": null, "hole_frohlich_coupling": 6.61, "hole_polaron_binding_meV": null, "hole_polaron_mass_m_e": null, "mean_longitudinal_polar_phonon_meV": 44}, "ground_state": {"method": "r²SCAN", "program": "dft", "energy_above_hull_meV_per_atom": 0, "magnetic_order": "none"}, "notes_on_the_results": {"notes": ["ε∞ is 2.93 and ε₀ is 7.95, and 1/ε∞ − 1/ε₀, as a mean over directions, is 0.214. The longitudinal polar modes that screen most lie between 12 and 105 meV. One mean stands for them only roughly.", "Electrons, at a point near k = (0, 0.1, 0.4): the conductivity mass is 4.8, and α uses ⟨√m⟩² = 6.5, over 2 bands. Summed over the polar modes, α is 10.42, and with a mean phonon of 44 meV the length √(ħ/2mω) is 3.6 Å. The polaron is bound by 633 meV, and its mass is 2700. With the band's anisotropy, the coupling is taken to add to the polaron's mass as α = 13.91 would in a round band. The bands' mixing, which is left out, would make the polaron heavier. By direction and band, the masses run from about 2.0 to 57 or more, so one mass stands for them only roughly. The polaron's binding and mass count as no value, since so strongly coupled a carrier may well trap itself and hop, which a large polaron's model doesn't describe. At Γ the conduction bands are within 0.05 eV of this edge, which a parabola with that conductivity mass wouldn't be, so the electrons' values are rough.", "Holes, at Γ: the conductivity mass is 2.4, and α uses ⟨√m⟩² = 2.7. Summed over the polar modes, α is 6.61, and with a mean phonon of 45 meV the length √(ħ/2mω) is 5.7 Å. The polaron is bound by 336 meV, and its mass is 55. With the band's anisotropy, the coupling is taken to add to the polaron's mass as α = 7.58 would in a round band. By direction and band, the masses run from about 1.4 to 6.1 or more, so one mass stands for them only roughly. The polaron's binding and mass count as no value, since so strongly coupled a carrier may well trap itself and hop, which a large polaron's model doesn't describe."]}, "run_times": {"this_property": ["r²SCAN DFPT Γ-point phonons, permittivity and Born charges with their ground state (40 atoms, 12 k-points, further k-points of its own for the field's response): 3.0 min on 16 vCPUs (Intel Xeon).", "r²SCAN single point with band energies, 2 runs (40 atoms, 12 k-points): 17 s (bands at 56 k-points) and 62 s (bands at 204 k-points) on 16 vCPUs (AMD EPYC).", "r²SCAN single point with band energies (40 atoms, 12 k-points, bands at 1 k-point): 10 s on 4 vCPUs (AMD EPYC).", "Together these used 69 vCPU-minutes."]}}